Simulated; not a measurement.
{"formula": "TlPuH2Cl8", "space_group": "P-1", "property": "band gap", "method": {"name": "HSE06, without phonons or spin–orbit coupling", "program": "dft", "known_error": "We have no test on such magnets, and in our tests on four magnetic dioxides of actinides HSE06 missed the measured gap by 0.3 eV on average."}, "notes": ["The least direct gap is taken within one spin.", "Spin–orbit coupling, which is left out, splits a partly filled f shell, and may change this gap markedly.", "Coordinates of k are in the reciprocal axes of the conventional cell.", "The remaining notes are on the crystal's structure and ground state.", "A partly filled 5f shell has several states in r²SCAN, and a calculation can end in one that is up to 0.1 eV per atom above the lowest, with another gap and another ranking of the magnetic orders.", "r²SCAN puts the filled 5f levels of plutonium too high and the empty ones too low, so the real gap may be much wider than r²SCAN's, as it was by 1.5 to 2 eV in our tests of three dioxides.", "r²SCAN+rVV10 can choose the wrong magnetic order, or give one to a crystal that really has none."], "caution": "The crystal's structure or ground state is in some doubt; see the notes after the results.", "values": {"band_gap_eV": 1.76, "gap_type": "indirect, but nearly direct", "valence_top_at": "zone-boundary point k = (0.5, 0.5, 0)", "conduction_bottom_at": "zone-boundary point k = (0, 0.5, 0.5)", "least_direct_gap_eV": 1.77, "least_direct_gap_at": "zone-boundary point k = (0.5, 0.5, 0)", "band_gap_with_spin_orbit_eV": null}, "structure": {"cell": {"a": 6.281, "b": 7.704, "c": 7.112, "alpha": 73.98, "beta": 87.38, "gamma": 81.39}, "sites": [["Tl", "1a", 0, 0, 0], ["Pu", "1g", 0, 0.5, 0.5], ["H", "2i", 0.331, 0.3213, 0.114], ["Cl", "2i", 0.2138, 0.1866, 0.5873], ["Cl", "2i", 0.176, 0.5796, 0.1612], ["Cl", "2i", 0.2808, 0.6246, 0.6358], ["Cl", "2i", 0.4144, 0.1579, 0.1065]], "relaxed_in": "r²SCAN+rVV10", "starting_structure": "a calculated one from the Alexandria database"}, "ground_state": {"method": "r²SCAN+rVV10", "program": "dft", "energy_above_hull_meV_per_atom": 79, "band_gap_eV": 0.87, "band_gap_with_spin_orbit_eV": 0.94, "magnetic_order": "ferromagnetic", "kind_of_order_is_decided_in_this_method": false}, "notes_on_the_results": {"notes": ["Both edges belong to the majority spin.", "HSE06 with spin–orbit coupling isn't set up here for magnets. The change that the coupling makes in r²SCAN+rVV10 would leave a gap of 1.82 eV, but what it does to this partly filled shell there needn't hold in HSE06.", "The remaining notes are on the crystal's structure and ground state.", "The ground state's moments on plutonium are the spins alone, without the orbital moments that spin–orbit coupling brings. The real moments on plutonium, and their order, may be quite different, or they may vanish.", "The magnetic order is undecided, since the lowest states are too close to rank with confidence.", "The gap depends on the order: in r²SCAN+rVV10 and on the same k-points, another state, with opposed spins and no net moment, has a gap that is 0.13 eV wider."]}, "run_times": {"this_property": ["HSE06 single point with band energies, 2 runs (12 atoms, 24 k-points, bands at 5 k-points, spin-polarised): 14 to 16 min each on 16 vCPUs (Intel Xeon).", "PBEsol+U single point, 8 runs (12 atoms, 8 k-points, spin-polarised): 14 to 95 s each on 4 vCPUs (Intel Xeon), summing to 3.8 min.", "PBEsol+U search for the lowest filling of the orbitals (12 atoms, 8 k-points, spin-polarised, light settings): 2.1 min on 4 vCPUs (Intel Xeon).", "Together these used 8.3 vCPU-hours."]}}